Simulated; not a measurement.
{"formula": "KZrF5·H2O", "space_group": "P2_1/c", "property": "orbital make-up of the electronic states", "method": {"name": "r²SCAN, with Löwdin's projections of the states", "program": "our DFT code", "known_error": "In our tests on 61 crystals, our DFT code and VASP agreed within 0.05 eV on a centre and 1 point on a share nine times in ten, but another choice of orbitals often changes a share by 10 to 60% of itself, and typically moves a centre by 0.1 eV, or by 0.3 for an early metal's d and 0.7 for a metal's p."}, "notes": ["Our DFT code projects the states on free atoms' orbitals, made orthogonal by Löwdin's method, and our own script averages over energy, so counts and shares are approximate.", "A shell's centre is the mean energy of the middle 80% of its filled states, over all its element's atoms, and its marks are the means around their 10% and 90% points. Its count includes its share of the bonds, so a formally empty shell has one too.", "What a shell has below the lowest energy that is counted, as in the 2s bands of N, O and F, is left out, so its count can be short.", "Energies are from the valence-band top, and states are counted down to −12 eV, or −17 for K 3p. A shell may have gaps between its marks, so its centre is a mean and needn't be a level. Weight in a distant band can pull a mark far out, and the centre too.", "The shares of the highest filled and the lowest empty state are means over any states that are degenerate with them. Those within 0.3 eV can differ, since a flatter band nearby can outweigh that state.", "The rest of the states lies in shells that aren't named, such as most elements' outer s, or in no orbital, as between the atoms. Most metals' empty p shells aren't projected on, so their neighbours' counts and shares take in part of that weight.", "The remaining notes are on the crystal's structure and ground state.", "The gap of a halide in r²SCAN is typically 25 to 35% too narrow, by our tests."], "values": {"filled_shells": {"K 3p": {"electrons_per_atom": 6.0, "centre_eV": -9.15, "lower_mark_eV": -9.2, "upper_mark_eV": -9.0}, "Zr 4d": {"electrons_per_atom": 1.5, "centre_eV": -2.84, "lower_mark_eV": -3.8, "upper_mark_eV": -1.6}, "O 2p": {"electrons_per_atom": 5.0, "centre_eV": -2.74, "lower_mark_eV": -6.2, "upper_mark_eV": -0.1}, "H 1s": {"electrons_per_atom": 0.3, "centre_eV": -5.74, "lower_mark_eV": -6.3, "upper_mark_eV": -3.0}, "F 2p": {"electrons_per_atom": 5.6, "centre_eV": -1.61, "lower_mark_eV": -3.2, "upper_mark_eV": -0.5}}, "shares_within_0.3_eV_of_the_valence_band_top_percent": {"F 2p": 54, "O 2p": 44, "the rest": 1}, "shares_within_0.3_eV_of_the_conduction_band_bottom_percent": {"Zr 4d": 82, "F 2p": 13, "O 2p": 1, "H 1s": 1, "the rest": 3}, "shares_of_the_highest_filled_state_percent": {"O 2p": 55, "F 2p": 44, "the rest": 1}, "shares_of_the_lowest_empty_state_percent": {"Zr 4d": 85, "F 2p": 11, "O 2p": 1, "the rest": 2}}, "structure": {"cell": {"a": 7.615, "b": 12.06, "c": 11.027, "beta": 99.06}, "sites": [["K", "4e", 0.2046, 0.0237, 0.38], ["K", "4e", 0.2967, 0.0387, 0.8549], ["Zr", "4e", 0.0301, 0.243, 0.6094], ["Zr", "4e", 0.4769, 0.2344, 0.6234], ["O", "4e", 0.1198, 0.6418, 0.5383], ["O", "4e", 0.3721, 0.6557, 0.2232], ["H", "4e", 0.0868, 0.6446, 0.6207], ["H", "4e", 0.2487, 0.6446, 0.5463], ["H", "4e", 0.2433, 0.6601, 0.2054], ["H", "4e", 0.4172, 0.6502, 0.1446], ["F", "4e", 0.0111, 0.1422, 0.7544], ["F", "4e", 0.0315, 0.6241, 0.2936], ["F", "4e", 0.0526, 0.6306, 0.0219], ["F", "4e", 0.2191, 0.2025, 0.004], ["F", "4e", 0.2472, 0.721, 0.8857], ["F", "4e", 0.2509, 0.1232, 0.6172], ["F", "4e", 0.29, 0.2027, 0.2287], ["F", "4e", 0.4367, 0.6163, 0.7537], ["F", "4e", 0.4633, 0.6302, 0.4731], ["F", "4e", 0.4887, 0.1366, 0.4759]], "relaxed_in": "r²SCAN", "starting_structure": "a calculated one from the Materials Project"}, "ground_state": {"method": "r²SCAN", "program": "our DFT code", "energy_above_hull_meV_per_atom": 1, "magnetic_order": "none"}, "notes_on_the_results": {"notes": ["The highest energy at which K 3p holds most of the states is −9.03 eV, and the next band begins 2.70 eV above that."]}, "run_times": {"this_property": ["Our DFT code, r²SCAN single point with density of states (80 atoms, 36 k-points, 200-point k-mesh for the density of states): 5.5 min on 16 vCPUs (Intel Xeon)."]}}